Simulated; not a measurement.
{"material": "La3Se4", "space_group": "I-43d (220)", "method": "Plane-wave PAW DFT in our DFT code, on a perfect, fully ordered crystal, which may really be disordered, or stable only at another pressure or temperature. The main method, r²SCAN, relaxed it at 0 K within its space group, and searched its primitive cell for a lower electronic or magnetic state. Its Fermi surface is in r²SCAN, PBEsol, LAK (the meta-GGA of Lebeda, Aschebrock and Kümmel), HSE06 and r²SCAN with spin–orbit coupling, all from that structure and any moments, with no further search. Spin–orbit coupling is left out unless it's named. The interpolated bands were cut into sheets at a row of energies, for a thermal mean at 295 K, and Chambers's formula was summed over the electrons' semiclassical orbits on them, without magnetic breakdown. Except in any section on phonons, the scattering isn't calculated. Every state is assumed to have either the same mean free path λ or the same relaxation time, whose size then cancels from the weak-field Hall coefficient.", "definitions": "The Hall tensor R is that of E = (R B) × J, and is negative for electrons. Its mean is a third of its trace. The Hall density is 1/|eR|, from that mean, and counts the carriers only for a single round pocket. ρλ is the resistivity times an equal path, and its mean is that of the mean conductivity. The Hall mobility is the size of the mean R over the mean resistivity, so in an anisotropic metal it mixes directions. It's left out where the anisotropy is extreme, or puts it above the mobility for every choice of axes. The ballistic conductance is per area of the named plane. x lies along a, y in the plane of a and b, and z at right angles to both.", "tests": "Our tests, as shares of a Hall tensor's largest component (or of 0.5e-10 m³/C, if that is more), for assumed scattering: in the main method, finer meshes and sheets moved about 4,000 metals' tensors at 0 K by a median 0.3%, about one in 100 by over 10%, and the worst by 56%. Our own sum over the triangles stands in for the orbits where the usual sheets failed, where ρλ differs over tenfold between directions, or where the tensors at 0 and 295 K lie very far apart. In PBEsol, VASP with BoltzTraP2 repeated 131 cells of up to 8 atoms within a median 2.5% for equal paths and 5% for equal times, though a tenth were over about 20% off, and the worst 73%. The finer settings moved the mean transverse magnetoresistance at 100 T nm by a median 0.3% of itself and up to 20%, where it's over 0.001%. HSE06's k-mesh is twice as coarse as the others', and neither it nor the phonons' meshes were tested.", "lab_check": "Our Hall coefficients missed their lab check, which was fixed beforehand for equal paths. In 15 nonmagnetic compounds at room temperature, two of them silicides and none an aluminide, the main method's differed from the measured ones by a median 59%, with one sign wrong, and 5 of 14 elements' signs were wrong too. For equal times the compounds' differed by 57%, with no sign wrong. With the phonons' own scattering they differed by 39%, with no sign wrong, in the 14 that gave a value. Most of the measurements are of films or were read off figures, and three doubtful ones were left out. Other studies of three of our worst misses, which we looked for only afterwards, differ from those used by up to tenfold and lie nearer to ours, so these figures may overstate our errors up to twofold.", "series": ["The La–Se system: Hall coefficients", "Crystals in I-43d with 6 La and 8 X in the primitive cell: Hall coefficients"], "doubts": ["Dispersion may matter to its structure, and was left out, so any weakly bound layers or chains may lie too far apart.", "Some of these results are doubtful; see the notes after them."], "with_the_phonons'_scattering": "Its phonons weren't calculated, so its stability is unchecked too.", "Hall_coefficient_at_295_K_for_assumed_scattering_1e-10_m3_C": {"r²SCAN": {"equal_mean_free_paths": -9.77, "equal_relaxation_times": -12.6}, "PBEsol": {"equal_mean_free_paths": -9.79, "equal_relaxation_times": -12.6}, "LAK": {"equal_mean_free_paths": -9.96, "equal_relaxation_times": -12.7}, "HSE06": {"equal_mean_free_paths": -10.6, "equal_relaxation_times": -13.0}, "r²SCAN with spin–orbit coupling": {"equal_mean_free_paths": -9.85, "equal_relaxation_times": -12.2}}, "its_mean_for_equal_paths": {"sign": "All 5 methods with a value have it negative, though they share that assumption.", "range_across_methods_1e-10_m3_C": 0.83, "as_percent_of_their_mean_size": 8.3}, "from_that_mean": {"r²SCAN": {"sign": "as of electrons", "Hall_density_1e22_per_cm3": 0.639, "Hall_density_per_atom": 0.172, "Hall_mobility_for_each_nm_of_path_cm2_V_s": 3.76}, "PBEsol": {"sign": "as of electrons", "Hall_density_1e22_per_cm3": 0.638, "Hall_density_per_atom": 0.172, "Hall_mobility_for_each_nm_of_path_cm2_V_s": 3.75}, "LAK": {"sign": "as of electrons", "Hall_density_1e22_per_cm3": 0.626, "Hall_density_per_atom": 0.169, "Hall_mobility_for_each_nm_of_path_cm2_V_s": 3.86}, "HSE06": {"sign": "as of electrons", "Hall_density_1e22_per_cm3": 0.589, "Hall_density_per_atom": 0.159, "Hall_mobility_for_each_nm_of_path_cm2_V_s": 4.15}, "r²SCAN with spin–orbit coupling": {"sign": "as of electrons", "Hall_density_1e22_per_cm3": 0.634, "Hall_density_per_atom": 0.171, "Hall_mobility_for_each_nm_of_path_cm2_V_s": 3.76}}, "by_band_in_r²SCAN_for_equal_paths": {"about": "The bands near the Fermi level, upwards in energy, but for those with next to no part. Two that a screw axis sticks together on a face of the zone count as one.", "bands": [{"percent_of_the_conductivity": 37.0, "part_of_the_mean_Hall_coefficient_1e-10_m3_C": -1.41}, {"percent_of_the_conductivity": 28.8, "part_of_the_mean_Hall_coefficient_1e-10_m3_C": -2.56}, {"percent_of_the_conductivity": 14.5, "part_of_the_mean_Hall_coefficient_1e-10_m3_C": -2.2}, {"percent_of_the_conductivity": 11.8, "part_of_the_mean_Hall_coefficient_1e-10_m3_C": -1.98}, {"percent_of_the_conductivity": 7.9, "part_of_the_mean_Hall_coefficient_1e-10_m3_C": -1.61}]}, "magnetoresistance": {"about": "The rise of the resistivity in a field, in % and to no finer than 0.001, for equal paths. It depends only on the field times the path. A mean is over fields and currents along x, y and z. These values have no lab check.", "transverse_mean": {"r²SCAN": {"100 T nm": 0.71, "1000 T nm": 21.0}, "PBEsol": {"100 T nm": 0.9, "1000 T nm": 23.0}, "LAK": {"100 T nm": 0.62, "1000 T nm": 19.0}, "HSE06": {"100 T nm": 0.72, "1000 T nm": 17.0}, "r²SCAN with spin–orbit coupling": {"100 T nm": 0.75, "1000 T nm": 21.0}}, "longitudinal_mean": {"r²SCAN": {"100 T nm": 0.45, "1000 T nm": 11.0}, "PBEsol": {"100 T nm": 0.49, "1000 T nm": 10.0}, "LAK": {"100 T nm": 0.41, "1000 T nm": 10.0}, "HSE06": {"100 T nm": 0.41, "1000 T nm": 8.0}, "r²SCAN with spin–orbit coupling": {"100 T nm": 0.51, "1000 T nm": 11.0}}}, "Fermi_surface": {"r²SCAN": {"rho_lambda_1e-16_ohm_m2": 26.0, "mean_speed_1e5_m_s": 2.14, "ballistic_conductance_1e15_S_m2": {"(001)": 0.277, "(110)": 0.285, "(111)": 0.299}}, "PBEsol": {"rho_lambda_1e-16_ohm_m2": 26.1, "mean_speed_1e5_m_s": 2.05, "ballistic_conductance_1e15_S_m2": {"(001)": 0.273, "(110)": 0.284, "(111)": 0.298}}, "LAK": {"rho_lambda_1e-16_ohm_m2": 25.8, "mean_speed_1e5_m_s": 2.22, "ballistic_conductance_1e15_S_m2": {"(001)": 0.28, "(110)": 0.286, "(111)": 0.3}}, "HSE06": {"rho_lambda_1e-16_ohm_m2": 25.5, "mean_speed_1e5_m_s": 2.8, "ballistic_conductance_1e15_S_m2": {"(001)": 0.283, "(110)": 0.289, "(111)": 0.304}}, "r²SCAN with spin–orbit coupling": {"rho_lambda_1e-16_ohm_m2": 26.2, "mean_speed_1e5_m_s": 2.11, "ballistic_conductance_1e15_S_m2": {"(001)": 0.275, "(110)": 0.282, "(111)": 0.296}}}, "at_0_K": {"Hall_coefficient_1e-10_m3_C": {"r²SCAN": {"equal_mean_free_paths": -10.3, "equal_relaxation_times": -12.9}}, "largest_change_of_a_component_with_finer_meshes_and_sheets_in_r²SCAN": {"equal_mean_free_paths": {"1e-10_m3_C": 0.02, "percent_of_the_largest_component": 0.2}, "equal_relaxation_times": {"1e-10_m3_C": 0.004, "percent_of_the_largest_component": 0.0}}}, "copper_calculated_likewise": {"Hall_coefficient_at_295_K_1e-10_m3_C": {"with_the_phonons'_scattering": {"r²SCAN": -0.399, "PBEsol": -0.389, "RPBE": -0.477}, "equal_mean_free_paths": {"r²SCAN": -0.357, "PBEsol": -0.358, "LAK": -0.35, "HSE06": -0.375}, "equal_relaxation_times": {"r²SCAN": -0.452, "PBEsol": -0.453, "LAK": -0.444, "HSE06": -0.472}}, "transverse_magnetoresistance_at_100_T_nm_percent": {"r²SCAN": 0.027, "PBEsol": 0.027, "LAK": 0.027, "HSE06": 0.028}}, "structure_in_r²SCAN": {"conventional_cell": {"lengths_A": [9.1066, 9.1066, 9.1066], "angles_deg": [90.0, 90.0, 90.0]}, "primitive_vectors_A": [[-4.5533, 4.5533, 4.5533], [4.5533, -4.5533, 4.5533], [4.5533, 4.5533, -4.5533]], "fractional_sites": [["La", 0.25, 0.625, 0.375], ["La", 0.75, 0.875, 0.125], ["La", 0.375, 0.25, 0.625], ["La", 0.125, 0.75, 0.875], ["La", 0.625, 0.375, 0.25], ["La", 0.875, 0.125, 0.75], ["Se", 0.1491, 0.1491, 0.1491], ["Se", 0.5, 0.0, 0.3509], ["Se", 0.0, 0.3509, 0.5], ["Se", 0.3509, 0.5, 0.0], ["Se", 0.6491, 0.6491, 0.6491], ["Se", 0.5, 0.0, 0.8509], ["Se", 0.8509, 0.5, 0.0], ["Se", 0.0, 0.8509, 0.5]]}, "notes_on_the_results": {"doubts": ["In HSE06 the program warned of a possible lower state, with a gap or unpaired spins, though true metals can get that warning too. None was searched for."]}, "run_times": ["r²SCAN relaxation of the crystal, with a search for lower electronic states, in our DFT code (14 atoms): 258 s on 32 vCPUs (Intel Xeon).", "r²SCAN Fermi sheets at 295 K, with their orbits in a magnetic field, in our DFT code (14 atoms): 88 s on 16 vCPUs (AMD EPYC).", "r²SCAN Fermi sheets at 0 K, with their orbits in a magnetic field, in our DFT code, 2 runs (14 atoms): 24 to 243 s each on 16 vCPUs (AMD EPYC, Intel Xeon).", "PBEsol Fermi sheets at 295 K, with their orbits in a magnetic field, in our DFT code (14 atoms): 99 s on 16 vCPUs (Intel Xeon).", "LAK Fermi sheets at 295 K, with their orbits in a magnetic field, in our DFT code (14 atoms): 134 s on 16 vCPUs (Intel Xeon).", "HSE06 Fermi sheets at 295 K, with their orbits in a magnetic field, in our DFT code (14 atoms): 248 s on 16 vCPUs (Intel Xeon).", "r²SCAN with spin–orbit coupling Fermi sheets at 295 K, with their orbits in a magnetic field, in our DFT code (14 atoms): 174 s on 16 vCPUs (AMD EPYC)."]}